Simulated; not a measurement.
{"formula": "La3TeS2", "space_group": "P-3m1", "property": "relaxed structure and formation energy", "method": {"name": "r²SCAN+rVV10", "program": "dft", "known_error": "On compounds with a large volume per atom in our tests, it missed measured formation enthalpies by 0.06 eV per atom and volumes by 1.7% on average. Its competing phases and elements may have used one too. Put on one zero, their energies agreed within 0.13 meV per atom in nine of ten, but about one magnetic run in fifty ended in another state."}, "notes": ["A learned potential took the relaxation's first steps, and DFT finished it. No distortion of lower symmetry was looked for, except any that an order of spins or orbitals brings, so the crystal may be unstable against one.", "The values with spin–orbit coupling rest on a further run, with no atom moved. All the others leave it out.", "The hull is built from a list of measured and predicted phases of these elements, in the same method. Most of those were relaxed by a learned potential and then loosely by DFT, which in a few left the potential's cell as it was.", "The states at the Fermi level are averaged over about 0.1 eV.", "A label such as La1 counts that element's sites, in the structure's order.", "The formation energy is relative to double hcp La, trigonal Te and orthorhombic S₈.", "Our list of phases has no other structure of this formula, so none was compared."], "values": {"formation_energy_eV_per_atom": -2.241, "energy_above_hull_meV_per_atom": 18, "cohesive_energy_eV_per_atom": 5.8, "band_gap_eV": 0.0, "states_at_fermi_level_per_eV_per_atom": 0.54, "unenhanced_sommerfeld_coefficient_mJ_per_K2_per_mol_of_atoms": 1.28, "density_g_per_cm3": 6.04, "volume_Å3_per_atom": 27.88, "magnetic_order": "none", "formation_energy_with_spin_orbit_eV_per_atom": -2.239, "band_gap_with_spin_orbit_eV": 0.0, "states_at_fermi_level_with_spin_orbit_per_eV_per_atom": 0.54, "dimensions_of_bonding": 3, "is_polar": false, "nearest_neighbours_Å": {"La–S": 2.92, "La–Te": 3.23}, "neighbours": {"La1": "6 S at 2.96 Å [LaS₆ octahedron]", "La2": "3 S at 2.92 Å and 3 Te at 3.23 Å [LaS₃Te₃ octahedron, angles 83 to 94°]", "Te": "6 La at 3.23 Å", "S": "6 La (3 at 2.92 and 3 at 2.96 Å)"}, "lowest_mixture_of_other_formulas": [{"formula": "LaS", "space_group": "Fm-3m", "share_of_atoms": 0.667, "formation_energy_eV_per_atom": -2.466, "structure_is_from": "the Materials Project"}, {"formula": "LaTe", "space_group": "Fm-3m", "share_of_atoms": 0.333, "formation_energy_eV_per_atom": -1.842, "structure_is_from": "the Materials Project"}], "energy_above_that_mixture_meV_per_atom": 18}, "structure": {"cell": {"a": 4.273, "c": 10.578}, "sites": [["La", "1a", 0, 0, 0], ["La", "2d", "1/3", "2/3", 0.3025], ["Te", "1b", 0, 0, 0.5], ["S", "2d", "1/3", "2/3", 0.8458]], "relaxed_in": "r²SCAN+rVV10", "before_relaxation": {"source": "a calculated one from the Open Quantum Materials Database", "space_group": "P-3m1", "cell": {"a": 4.272, "c": 10.626}, "sites": [["La", "1a", 0, 0, 0], ["La", "2d", "1/3", "2/3", 0.3026], ["Te", "1b", 0, 0, 0.5], ["S", "2d", "1/3", "2/3", 0.8459]]}}, "notes_on_the_results": {"notes": ["Through its 6 S, La1 shares edges with 12 La, and corners with 6 La (La–S–La 179°). Through its 3 Te and 3 S, La2 shares edges with 12 La, and corners with 6 La (La–S/Te–La 179 to 180°).", "The relaxed crystal is itself among the listed phases, one from OQMD.", "No lower state came from starting with parallel spins."]}, "run_times": {"relaxation_and_ground_state": ["The learned potential PET-MAD, first guess at the structure, which DFT may not use (6 atoms): 12 s on 4 vCPUs (AMD EPYC).", "r²SCAN+rVV10 single point, 5 runs (6 atoms): from 7 s (243 k-points, light settings) to 14 s (576 k-points) on 4 vCPUs (AMD EPYC), summing to 52 s.", "r²SCAN+rVV10 relaxation, 2 runs (6 atoms, 4 steps): 7 s (243 k-points) and 7 s (576 k-points) on 16 vCPUs (AMD EPYC).", "r²SCAN+rVV10 single point with band energies (6 atoms, 243 k-points, bands at 139 k-points): 10 s on 16 vCPUs (AMD EPYC).", "r²SCAN+rVV10 single point with density of states (6 atoms, 144 k-points, 1,152-point k-mesh for the density of states): 15 s on 4 vCPUs (AMD EPYC).", "r²SCAN+rVV10+SOC single point with density of states (6 atoms, 144 k-points, 1,152-point k-mesh for the density of states): 21 s on 16 vCPUs (AMD EPYC).", "Together these used 17 vCPU-minutes."]}}